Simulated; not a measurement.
{"material": "amorphous As₁₂Te₅₀Se₃₈", "nominal_atomic_percent": {"As": 12.0, "Se": 38.0, "Te": 50.0}, "how_its_cells_were_made": "A learned potential (a NEP) cooled 6 melts of about 100 atoms (starting temperature 1200 K) at 0.7 K/ps, under 0.3 GPa, and another, PET-MAD, annealed them. VASP, in r²SCAN+rVV10 without spin, then relaxed each glass's atoms and volume at 0 K. The melts were cooled under a load, which was chosen to bring six trial glasses near their measured densities. So fast a quench leaves more disorder than a real glass has, and the composition may really crystallise or unmix.", "cell": "Number 1 of 6. One cell's values scatter about the glass's.", "atoms_in_the_cell": {"As": 12, "Se": 38, "Te": 50}, "structure": {"method": "A learned potential's quench, last relaxed in r²SCAN+rVV10 by our DFT code.", "cubic_cell_side_angstrom": 14.87, "positions_angstrom": {"As": [[13.59, 6.9, 10.13], [8.25, 7.29, 8.04], [11.79, 2.64, 1.09], [5.8, 2.9, 13.29], [2.33, 1.51, 12.13], [1.65, 11.17, 0.75], [0.0, 4.28, 12.17], [14.37, 8.02, 4.42], [3.41, 1.9, 0.72], [2.68, 14.58, 9.03], [8.99, 4.23, 4.11], [12.61, 6.69, 13.61]], "Se": [[4.13, 0.63, 10.75], [1.8, 8.79, 0.95], [13.5, 8.4, 12.05], [5.44, 11.4, 12.15], [8.54, 6.9, 14.21], [5.79, 1.27, 0.29], [6.09, 4.72, 0.05], [6.31, 9.73, 0.67], [2.45, 12.39, 10.03], [6.44, 14.32, 3.81], [12.49, 4.78, 12.13], [6.94, 12.44, 2.44], [3.39, 3.47, 12.97], [3.85, 11.97, 1.25], [1.66, 10.93, 4.37], [4.28, 14.23, 7.27], [11.03, 4.94, 0.74], [6.92, 5.01, 3.31], [4.88, 2.54, 3.88], [8.46, 7.63, 5.66], [7.61, 12.69, 6.49], [8.89, 2.28, 2.56], [13.36, 12.23, 11.76], [1.76, 11.32, 13.17], [8.15, 3.48, 6.23], [13.55, 12.39, 5.99], [0.66, 5.8, 13.89], [4.01, 8.63, 10.88], [13.91, 2.27, 0.02], [11.95, 0.56, 4.22], [14.44, 8.59, 8.6], [7.69, 9.44, 9.07], [14.53, 5.81, 5.2], [13.8, 13.45, 1.39], [0.81, 5.74, 10.37], [2.27, 0.26, 14.25], [10.51, 7.01, 8.78], [13.58, 2.45, 9.12]], "Te": [[2.22, 8.34, 3.71], [8.97, 3.21, 13.56], [11.48, 14.32, 1.92], [0.84, 2.37, 6.03], [10.27, 11.96, 14.43], [11.35, 6.48, 2.83], [13.57, 11.03, 2.25], [9.22, 11.08, 7.77], [4.52, 11.39, 7.17], [9.7, 0.55, 13.32], [3.3, 0.63, 3.12], [10.32, 3.05, 7.47], [13.84, 14.64, 12.67], [8.36, 8.38, 1.53], [4.06, 11.63, 3.94], [11.53, 8.41, 5.39], [12.27, 9.95, 8.86], [10.82, 12.18, 11.71], [12.16, 6.12, 6.81], [7.19, 14.81, 7.96], [9.25, 3.93, 10.89], [2.31, 7.18, 6.54], [10.65, 10.94, 3.43], [6.9, 2.88, 9.95], [7.13, 9.87, 13.12], [6.04, 6.63, 5.24], [8.88, 0.31, 4.14], [12.6, 3.01, 3.59], [13.81, 0.64, 7.26], [13.48, 12.45, 8.64], [7.78, 10.54, 4.0], [12.26, 1.22, 10.96], [10.41, 7.93, 12.78], [1.84, 11.33, 7.79], [1.83, 8.96, 12.23], [5.4, 5.15, 9.2], [3.54, 4.47, 5.22], [0.54, 1.82, 3.34], [10.0, 0.36, 8.21], [7.55, 14.55, 11.83], [4.69, 8.33, 7.44], [2.94, 5.71, 2.34], [5.82, 7.39, 12.16], [13.73, 7.59, 1.87], [0.74, 4.08, 1.04], [11.05, 12.72, 5.6], [5.78, 13.57, 13.74], [4.33, 6.55, 14.8], [3.7, 3.47, 7.9], [11.95, 9.81, 0.24]]}}, "density": {"method": "The volume that VASP's r²SCAN+rVV10 gave after the learned potential's quench.", "known_error": "It was about 4% under the measured density in 32 chalcogenide glasses and films.", "g_per_cm3": 5.19}, "thermal_conductivity": {"method": "Calculated by the harmonic theory of Allen and Feldman, in r²SCAN+rVV10 without spin, by our plane-wave PAW DFT code. That relaxed the cell's atoms again at its volume, to 0.003 eV/Å, and found its force constants by perturbation theory, at 300 eV and Γ. They were interpolated to 4×4×4 wavevectors. The long-ranged forces of the Born charges are left out in this cell, where the filled and empty levels at that k-point, which may be a defect's, lie within 0.5 eV, and the levels there are smeared by 0.05 eV. A mode's diffusivity sums its couplings to the others by the heat flux, and we gave that sum's delta function a Gaussian's standard deviation of 0.3 meV, which is four spacings of the lower half of the modes. The modes have Bose–Einstein statistics, and the structure is frozen at every temperature. Anharmonicity, the long free paths of sound waves, any electrons' heat and a film's interfaces are left out.", "known_error": "It usually reads low, and it failed its check on changes. For about 35 chalcogenide glasses and films at room temperature, it gave a median of about 0.75 of the measured value, and 0.6 to 1.15 for eight in ten. Most bulk selenides read about 0.7, as did Ge₂Sb₂Te₅, the best-measured film, while one laboratory's films and two Te-rich glasses mostly read high. It followed the changes among bulk Ge–Ga–Se glasses, but among like tellurides it did worse than assuming none. Other temperatures are unchecked, and many such glasses soften or crystallise below 600 K.", "cautions": ["Some of these results are doubtful; see the notes after them."], "at_300_k_w_per_m_k": 0.138, "along_x_y_and_z_at_300_k_w_per_m_k": [0.137, 0.148, 0.13], "by_temperature_w_per_m_k": {"100 K": 0.13, "150 K": 0.135, "200 K": 0.137, "250 K": 0.138, "300 K": 0.138, "400 K": 0.139, "500 K": 0.139, "600 K": 0.139}, "notes_on_the_results": {"cautions": ["In this cell, some interpolated modes away from Γ are imaginary, and are left out."]}}, "run_times": ["r²SCAN+rVV10 relaxation, perturbation theory and Allen–Feldman sums in our DFT code (100 atoms): 2,920 s on 16 vCPUs (AMD EPYC)."]}